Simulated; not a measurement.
{"formula": "Mg2ZnO3", "space_group": "P-3m1", "property": "doping limits", "method": {"name": "r²SCAN supercells of the charged native defects, at one k-point, corrected for their size, and set against HSE06's band edges", "program": "VASP 6.6.1, with our DFT code for the band edges and the permittivity, and pydefect 0.10.1 for the correction", "known_error": "Where two crystals' limits differed by 0.75 eV or more, the one with the lower value had reached the higher measured carrier density in 26 of 26 p-type pairs, mostly against three oxides, and 36 of 47 n-type ones, and in wide gaps the limits can be too hopeful by 0.7 eV or more."}, "notes": ["The limits are from vacancies of Mg, Zn and O; interstitial Mg, Zn and O; the antisites O on Mg, O on Zn, Mg on O and Zn on O. Net charges are in brackets, with any spin. With its electrons paired, each is taken at its usual charges, or, if it has none, at growing charges of both signs, up to one that is too great for it, and beyond 4 only as far as its ions' full charges lead. Unpaired electrons are tried where one of those states has a level for them. A listed state needn't be the defect's stable one anywhere in the gap, and at a high charge may include carriers that the host traps beside it. The supercell has 96 atoms, and its images lie 10.4 Å apart. There, at one mean-value k-point, away from Γ, VASP relaxed 82 defect structures with PBEsol, and then, with r²SCAN, each defect's best at each charge that it held. A relaxation stops, often at its first step in the second functional, once it is predicted to gain under 4 meV more in the first or 8 meV in the second, and that gain is counted. One that runs out of steps may have up to 50 meV left. The size correction (after Kumagai and Oba) uses a static permittivity of 12.3 to 14.2 by axis.", "A limit is the Fermi level at which the first of these native defects costs nothing, and says nothing of whether a dopant dissolves or is shallow.", "The remaining notes are on the crystal's structure and ground state.", "The gap in r²SCAN is typically 20 to 30% too narrow, by our tests."], "caution": "Some of these results are doubtful; see the notes after them.", "structure": {"cell": {"a": 2.991, "c": 7.307}, "sites": [["Mg", "2d", "1/3", "2/3", 0.3341], ["Zn", "1a", 0, 0, 0], ["O", "1b", 0, 0, 0.5], ["O", "2d", "1/3", "2/3", 0.8283]], "relaxed_in": "r²SCAN", "starting_structure": "a calculated one from the Materials Project"}, "values": {"host_band_gap_eV": 4.97, "p_type_limit_above_valence_band_eV": 0.54, "n_type_limit_below_conduction_band_eV": 1.03, "growth_for_these_limits": "the best for each doping"}, "ground_state": {"method": "r²SCAN", "program": "our DFT code", "energy_above_hull_meV_per_atom": 34, "magnetic_order": "none"}, "notes_on_the_results": {"notes": ["Aligned by the mean electrostatic potential, HSE06's valence-band top lies 0.92 eV below r²SCAN's, and its conduction-band bottom 0.17 eV above r²SCAN's, whose gap is 3.88 eV with the supercell's settings. The chemical potentials are bounded by the crystal's competing phases, calculated in our DFT code with r²SCAN at 0 K, and by O₂ at 1000 K and 1 bar, with free energies from CODATA and the NIST-JANAF tables. Any lower form of its own formula is ignored. These energies put the crystal 34 meV per atom above its competing phases of other formulas, so it is taken as level with them, which narrows the chemical potentials' range or fixes them.", "p-type limit: 0.54 eV, counted from the valence-band top into the gap. With the Fermi level there, the O vacancy (2+) costs nothing. This is with chemical potentials, counted from the elements at 0 K, of −4.85 eV for Mg, −2.17 eV for Zn and −1.10 eV for O, in equilibrium with O₂ gas at 1000 K and 1 bar, solid MgO from the Materials Project and solid ZnO from the Materials Project.", "In that growth, with the Fermi level at the valence-band top, the formation energies, in the order in which the donors would pin it, are −1.09 eV for the O vacancy (2+), 1.55 eV for Zn on O (4+), 0.99 eV for interstitial Zn (2+), 2.04 eV for Mg on O (4+), 2.31 eV for Zn on O (3+, spin 1/2), 3.05 eV for Mg on O (3+, spin 1/2), 2.07 eV for interstitial Mg (2+), 1.58 eV for the O vacancy (+, spin 1/2), 3.77 eV for Zn on O (2+), 4.52 eV for O on Mg (2+), 4.97 eV for O on Zn (2+), 6.59 eV for Mg on O (2+), 5.39 eV for interstitial Zn (+, spin 1/2), 6.92 eV for interstitial Mg (+, spin 1/2), 8.01 eV for Zn on O (+, spin 1/2) and 11.05 eV for Mg on O (+, spin 1/2). Around the O vacancy (2+), its 3 nearest Mg (at first 2.10 Å away) move about 0.2 Å outwards, and its 3 nearest Zn (at first 2.13 Å away) move about 0.15 Å outwards.", "n-type limit: 1.03 eV, counted from the conduction-band bottom into the gap. With the Fermi level there, the Zn vacancy (2−) costs nothing. This is with chemical potentials, counted from the elements at 0 K, of −2.67 eV for Mg, 0.00 eV for Zn and −3.27 eV for O, in equilibrium with elemental Zn, solid MgO from the Materials Project and solid ZnO from the Materials Project.", "In that growth, with the Fermi level at the conduction-band bottom, the formation energies, in the order in which the acceptors would pin it, are −2.05 eV for the Zn vacancy (2−), −1.74 eV for the Mg vacancy (2−), 3.01 eV for O on Mg (4−), 3.27 eV for O on Zn (4−), 3.32 eV for O on Zn (3−, spin 1/2), 3.41 eV for O on Mg (3−, spin 1/2), 3.74 eV for O on Zn (2−), 3.79 eV for interstitial O (2−), 3.84 eV for O on Mg (2−), 9.31 eV for Zn on O (4−), 8.34 eV for Zn on O (3−, spin 1/2), 15.45 eV for Mg on O (4−), 7.83 eV for Zn on O (2−), 4.85 eV for interstitial O (−, spin 1/2), 12.05 eV for Mg on O (2−), 6.60 eV for O on Zn (−, spin 1/2), 6.79 eV for O on Mg (−, spin 1/2), 7.73 eV for Zn on O (−, spin 1/2) and 11.64 eV for Mg on O (−, spin 1/2). Where a defect costs more at a greater charge, by these energies it never takes that charge with the Fermi level in the gap. Around the Zn vacancy (2−), its 6 nearest O (at first 2.13 Å away) move about 0.1 Å outwards.", "HSE06 often falls short in a gap this wide. DD-RSH-CAM, a hybrid whose exact exchange follows the crystal's screening in r²SCAN, puts the band edges 6.7 eV apart, by our DFT code and without spin–orbit coupling. In oxides that is often 0.5 eV or more too wide. With its edges in place of HSE06's, the same defects would give a p-type limit of 1.92 eV and an n-type limit of 1.40 eV. In our tests on four oxides and nitrides, published n-type limits lay within about 0.2 eV of DD-RSH-CAM's, and three p-type ones between the two hybrids'.", "O on Mg (4+), O on Mg (+), O on Mg (3+), O on Zn (4+), O on Zn (+), O on Zn (3+) and the Zn vacancy (−) are left out, since each doesn't hold that charge here, and takes electrons from the valence band or from distant atoms. Mg on O (3−) is left out, since it doesn't hold that charge here, and gives electrons to the conduction band or to distant atoms. Whether a defect holds a charge was tested only in PBEsol or r²SCAN, so a state that is left out might be held with the Fermi level between r²SCAN's band edge and HSE06's. The p-type limit lies beyond r²SCAN's own band edge, so such a state could pin the Fermi level sooner. A hole or an electron in a wide orbital that is made of a band's own states is taken to move with that band's edge from r²SCAN to HSE06. The formation energies above include that change, which is 0.17 eV for interstitial Mg (+, spin 1/2).", "The remaining notes are on the crystal's structure and ground state.", "Learned potentials relaxed some other structures of this formula and put them higher, and DFT didn't calculate them, so one may still be lower."]}, "run_times": {"this_property": ["Our DFT code, r²SCAN single point (6 atoms, 243 k-points): 3 s on 4 vCPUs (AMD EPYC 9R45).", "Our DFT code, HSE06 single point with band energies (6 atoms, 147 k-points, bands at 3 k-points): 15 s on 16 vCPUs (AMD EPYC).", "Our DFT code, r²SCAN single point with band energies (6 atoms, 400 k-points, bands at 4 k-points): 3 s on 4 vCPUs (AMD EPYC 9R45).", "Our DFT code, r²SCAN DFPT Γ-point phonons, permittivity and Born charges with their ground state (6 atoms, 243 k-points, further k-points of its own for the field's response): 12 s on 4 vCPUs (AMD EPYC 9R45).", "pydefect, finite-size charge corrections, 118 runs: 2 to 5 s each on 4 vCPUs, summing to 4.8 min.", "Our DFT code, r²SCAN DFPT permittivity and Born charges with their ground state (6 atoms, 243 k-points, further k-points of its own for the field's response): 9 s on 4 vCPUs (AMD EPYC).", "Our DFT code, RPA@r²SCAN dielectric matrix at one q-point with its ground state (6 atoms, 9 k-points, 508 empty bands, 150 eV screening cutoff): 5 s on 4 vCPUs (AMD EPYC).", "Our DFT code, DD-RSH-CAM single point (6 atoms, 147 k-points): 8 s on 16 vCPUs (Intel Xeon).", "Our DFT code, DD-RSH-CAM's screened stand-in single point with band energies (6 atoms, 147 k-points, bands at 3 k-points): 26 s on 16 vCPUs (AMD EPYC).", "Its runs, timed or not, include those on the perfect crystal, and any on an element, but not those behind its hull of competing phases."]}}